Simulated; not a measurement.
{"formula": "KIO3", "space_group": "R3c", "property": "Raman spectrum", "method": {"name": "harmonic modes at Γ, from force constants, Born charges and Raman tensors by perturbation theory in r²SCAN, with Placzek's formula for a powder's areas at 532 nm and 300 K, off resonance", "program": "The DFT code, with our own scripts for the modes, their symmetries and their areas", "known_error": "In our tests on 40 insulators, half of 110 measured Raman lines were met within 1.4%, and nine in ten within 7%; the line of largest area was the one that is measured strongest in 8 of 10 crystals (whose spectra we took from memory), and no efficiency was set against a measured one."}, "notes": ["Strongest means of largest area. Widths aren't calculated, and a narrow line may stand taller.", "Only a few kinds of bond are examined in naming a mode's motion, so it may also stretch others.", "Stability away from Γ wasn't calculated.", "The values leave out spin–orbit coupling.", "The remaining notes are on the crystal's structure and ground state.", "The gap in r²SCAN is typically 20 to 30% too narrow, by our tests.", "With spin–orbit coupling a gap in r²SCAN is usually too narrow, so it needn't be nearer the real one than the gap without."], "caution": "Some of these results are doubtful; see the notes after them.", "values": {"lines_allowed_by_symmetry": 13, "strongest_line_cm-1": 717, "strongest_line_percent_of_area": 38, "strongest_line_efficiency_1e-9_per_cm_per_sr": 1100, "total_efficiency_1e-9_per_cm_per_sr": 2900, "lines": [{"frequency_cm-1": 31, "symmetry": "E", "area_percent_of_strongest": null, "kinetic_energy_and_motion": "O 85%; turns IO₃ groups"}, {"frequency_cm-1": 79, "symmetry": "A1", "area_percent_of_strongest": 2, "kinetic_energy_and_motion": "K 77%"}, {"frequency_cm-1": 103, "symmetry": "A1", "area_percent_of_strongest": 35, "kinetic_energy_and_motion": "O 94%; turns IO₃ groups"}, {"frequency_cm-1": 117, "symmetry": "E", "area_percent_of_strongest": 1, "kinetic_energy_and_motion": "K 77%"}, {"frequency_cm-1": 121, "symmetry": "E", "area_percent_of_strongest": 1, "kinetic_energy_and_motion": "K 91%"}, {"frequency_cm-1": 144, "symmetry": "E", "area_percent_of_strongest": 2, "kinetic_energy_and_motion": "O 48%, I 47%; turns IO₃ groups"}, {"frequency_cm-1": 168, "symmetry": "E", "area_percent_of_strongest": 2, "kinetic_energy_and_motion": "O 68%, I 28%; turns IO₃ groups"}, {"frequency_cm-1": 301, "symmetry": "E", "area_percent_of_strongest": 5, "kinetic_energy_and_motion": "O 92%; bends IO₃ groups"}, {"frequency_cm-1": 328, "symmetry": "A1", "area_percent_of_strongest": 2, "kinetic_energy_and_motion": "O 79%, I 21%; bends IO₃ groups"}, {"frequency_cm-1": 333, "symmetry": "E", "area_percent_of_strongest": 9, "kinetic_energy_and_motion": "O 95%; bends IO₃ groups"}, {"frequency_cm-1": 717, "symmetry": "E", "area_percent_of_strongest": 100, "kinetic_energy_and_motion": "O 87%; stretches I–O antisymmetrically"}, {"frequency_cm-1": 750, "symmetry": "A1", "area_percent_of_strongest": 97, "kinetic_energy_and_motion": "O 92%; stretches I–O symmetrically"}, {"frequency_cm-1": 760, "symmetry": "E", "area_percent_of_strongest": 5, "kinetic_energy_and_motion": "O 86%; stretches I–O antisymmetrically"}], "optical_modes_by_where_symmetry_allows_them": {"Raman and infrared": "4A1 + 9E", "neither Raman nor infrared": "5A2"}, "mean_electronic_permittivity": 3.29}, "structure": {"cell": {"a": 6.295, "c": 15.536}, "sites": [["K", "6a", 0, 0, 0], ["I", "6a", 0, 0, 0.2496], ["O", "18b", 0.047, 0.4632, 0.4711]], "relaxed_in": "r²SCAN", "starting_structure": "a calculated one from the Materials Project"}, "ground_state": {"method": "r²SCAN", "program": "dft", "energy_above_hull_meV_per_atom": 0, "magnetic_order": "none"}, "notes_on_the_results": {"notes": ["Its lines under 50 cm⁻¹ aren't counted among the strongest, in the shares or in the efficiencies. They lie close to the laser's own line, and their areas go nearly as the inverse square of an unsure frequency. As calculated, and in percent of the strongest line above 50 cm⁻¹, the area is 86 at 31 cm⁻¹.", "The line at 750 cm⁻¹ is 97% as strong as the strongest, so a small error could make them change places.", "Polar modes are given at their transverse frequencies, with only the Raman area that is scattered within about 15 cm⁻¹ of those. Their longitudinal and oblique waves scatter at other frequencies, up to 812 cm⁻¹, and are left out of the lines, the total and the shares."]}, "run_times": {"this_property": ["r²SCAN DFPT Γ-point phonons, permittivity and Born charges with their ground state (10 atoms, 4×4×4 k-mesh, further k-points of its own for the field's response): 29 s on 16 vCPUs (AMD EPYC).", "r²SCAN DFPT Raman tensors and χ⁽²⁾ with their ground state (10 atoms, 3×3×3 k-mesh, 5×5×5 k-mesh for the density and further k-points of its own for the field's response): 24 s on 16 vCPUs (AMD EPYC).", "Together these used 14 vCPU-minutes."]}}